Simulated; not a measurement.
{"formula": "Y6Fe2Zn", "space_group": "Immm", "property": "orbital make-up of the electronic states", "method": {"name": "r²SCAN, with Löwdin's projections of the states", "program": "our DFT code", "known_error": "In our tests on 61 crystals, our DFT code and VASP agreed within 0.05 eV on a centre and 1 point on a share nine times in ten, but another choice of orbitals often changes a share by 10 to 60% of itself, and typically moves a centre by 0.1 eV, or by 0.3 for an early metal's d and 0.7 for a metal's p."}, "notes": ["Our DFT code projects the states on free atoms' orbitals, made orthogonal by Löwdin's method, and our own script averages over energy, so counts and shares are approximate.", "A shell's centre is the mean energy of the middle 80% of its filled states, over all its element's atoms, and its marks are the means around their 10% and 90% points. Its count includes its share of the bonds, so a formally empty shell has one too.", "In our tests against measurement (in arXiv:1505.05245 and arXiv:2007.11150), r²SCAN put the d states of Zn and Cd 1.6 to 3.2 eV too high.", "Energies are from the Fermi level, and states are counted down to −12 eV, or −17 for Y 4d and Zn 3d. A shell may have gaps between its marks, so its centre is a mean and needn't be a level. Weight in a distant band can pull a mark far out, and the centre too.", "Densities of states are of both spins, and are converged to about 5%, except beside narrow peaks and in dips. Those at the Fermi level are averaged over about 0.1 eV, so beside a steep edge they take in its tail.", "The rest of the states lies in shells that aren't named, such as most elements' outer s, or in no orbital, as between the atoms. Most metals' empty p shells aren't projected on, so their neighbours' counts and shares take in part of that weight.", "The d shell of Y is wide enough to take in part of the neighbours' states, so its weight in the filled states and at the Fermi level can be too high.", "The remaining notes are on the crystal's structure and ground state.", "r²SCAN puts the magnetic metals Cr, Fe and Co too low in energy beside many of their compounds, so one that has been made can seem unstable, most of all where that element is among its competing phases.", "r²SCAN can give a metal moments that are too large, or that the real one lacks, and can choose the wrong order."], "caution": "The crystal's structure or ground state is in some doubt; see the notes after the results.", "structure": {"cell": {"a": 9.58, "b": 9.543, "c": 10.047}, "sites": [["Y", "8l", 0, 0.303, 0.2379], ["Y", "8m", 0.202, 0, 0.1821], ["Y", "8n", 0.2751, 0.3187, 0], ["Fe", "4g", 0, 0.1217, 0], ["Fe", "4i", 0, 0, 0.3908], ["Zn", "2b", 0, 0.5, 0.5], ["Zn", "2d", 0.5, 0, 0.5]], "relaxed_in": "r²SCAN", "starting_structure": "a calculated one from the Alexandria database"}, "values": {"filled_shells": {"Y 4d": {"electrons_per_atom": 2.2, "centre_eV": -1.28, "lower_mark_eV": -3.1, "upper_mark_eV": -0.2}, "Fe 3d": {"electrons_per_atom": 6.8, "centre_eV": -2.2, "lower_mark_eV": -3.4, "upper_mark_eV": -0.7}, "Zn 3d": {"electrons_per_atom": 9.9, "centre_eV": -6.9, "lower_mark_eV": -7.1, "upper_mark_eV": -6.7}}, "states_at_the_fermi_level_per_eV_per_atom": 0.84, "mean_states_per_eV_per_atom_in_ranges_from_the_fermi_level": {"−1.5 to 0 eV": 1.03, "−0.3 to 0 eV": 0.99, "0 to 0.3 eV": 0.8, "0 to 1.5 eV": 1.11}, "shares_at_the_fermi_level_percent": {"Y 4d": 65, "Fe 3d": 15, "the rest": 20}, "states_at_the_fermi_level_per_eV_per_atom_of_its_element": {"Y 4d": 0.82, "Fe 3d": 0.55, "Zn 3d": 0.014}}, "ground_state": {"method": "r²SCAN", "program": "our DFT code", "energy_above_hull_meV_per_atom": 69, "magnetic_order": "antiferromagnetic", "kind_of_order_is_decided_in_this_method": false}, "notes_on_the_results": {"notes": ["Within 1.5 eV of the Fermi level the density of states, per eV and atom and averaged over about 0.1 eV, is highest (1.57) at the upper end of that range. Within 1.5 eV of the Fermi level it is lowest (0.74) at +0.35 eV.", "The remaining notes are on the crystal's structure and ground state.", "The magnetic order is undecided, since the lowest states are too close to rank with confidence.", "Against the structure on which the magnetic orders were first compared, the lowest one's relaxation strains the crystal by up to 1.1%."]}, "run_times": {"this_property": ["Our DFT code, r²SCAN single point with density of states (36 atoms, 4×4×4 k-mesh, 7×7×7 k-mesh for the density of states, spin-polarised): 14 min on 16 vCPUs (AMD EPYC)."]}}